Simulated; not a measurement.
{"reaction": "CoCp(CO)(NH3) → CoCp(CO) + NH3", "what": "Loss of NH3 from ammine(carbonyl)(cyclopentadienyl)cobalt as a neutral molecule, in the gas", "ligands": {"Cp": "cyclopentadienyl", "CO": "carbonyl", "NH3": "ammine"}, "about": "Each species is calculated as one uncharged molecule in vacuum, in its lowest form found, whatever its form in a real solid, liquid or vapour. Molecules are chosen to fill series, and some have never been made.", "series": ["Loss of NH3 from MCp(CO)(NH3) as a neutral molecule, in the gas", "Loss of L from CoCp(CO)L as a neutral molecule, in the gas"], "method": {"program": "The DFT code, in Gaussian basis sets, with all electrons and scalar relativity (X2C).", "structures": "Shapes, conformers and spins were searched with the learned potential OrbMol-v2. The lowest few of each spin were then relaxed in PBE0-D3(BJ), which also gave the harmonic vibrations. That used x2c-TZVPPall on C and H, and the energies' basis on other atoms.", "energies": "Single points on those structures, each with a search for lower electronic states, in x2c-TZVPPall (quadruple zeta from K on) with added diffuse functions, and with no counterpoise correction. Open shells are unrestricted, and so is a singlet where that lowers it. Each species has the spin that is lowest in ωB97M-V, which is the main method. ωB97M(2) is a double hybrid. Its second-order term can fail badly for a partly filled d shell, above all in the first row.", "CCSD(T)": "On restricted Hartree–Fock orbitals, in x2c-TZVPPall, plus MP2's change on going to x2c-QZVPPall with added diffuse functions. Hf to Hg instead have cc-pwCVTZ-PP and cc-pwCVQZ-PP, with core potentials. The valence is correlated, with any shells just under it, and the rest is frozen. It isn't extrapolated to a complete basis.", "thermal_terms": "An ideal gas at 1 bar, of rigid rotors with PBE0-D3(BJ)'s unscaled harmonic vibrations. The entropy of modes under about 100 cm⁻¹ is damped by Grimme's formula. Only one conformer counts, so entropies and free energies of floppy molecules are rough. All the methods share these terms, and the spin–orbit shift.", "charges_and_bond_orders": "Intrinsic charges and spin populations come from the DFT code's own form of intrinsic atomic orbitals, and bond orders are Wiberg–Mayer indices in similar orbitals.", "spin_orbit_coupling": "Only degenerate radicals' first-order lowering is counted, from their PBE0 orbitals, or for a free atom from the DFT code's built-in PBE atom."}, "check_against_measurements": "On 25 measured binding enthalpies of neutral ligands (mostly CO on transition metals, and amines and ethers on group 13), ωB97M-V is off by a mean of 13 kJ/mol (12%), and misses the marks that were set beforehand. Its changes between like molecules are 52% off, and 23 of the 27 clear ones have the right sign. The other methods' mean errors are PBE0-D3(BJ) 14% (a miss), r²SCAN-D4 17% (a miss), ωB97M(2) 27% (a miss), CCSD(T) 9.9% on 18. CCSD(T)'s leaves out 2 cases with a free Cu atom or opposed spins, withheld by a rule made after this check showed that such values can be far off.", "check_of_the_search": "Of 139 random reactions that were searched again, with 2.5 times the effort and other random starts, 0 of 263 species and 2 of 32 saddles came out over 4 kJ/mol lower. The largest fall in a barrier was 41 kJ/mol (13%). The reaction enthalpies moved by a mean of 0.1 kJ/mol (0.04%). That leaves out 1 whose repeat hadn't ended.", "doubts": ["Some of these results are doubtful; see the notes after them."], "products_less_reactants": {"enthalpy_at_298_K_kJ_per_mol": {"ωB97M-V": 50.8, "PBE0-D3(BJ)": 49.6, "r²SCAN-D4": 50.5, "ωB97M(2)": 49.6, "CCSD(T)": 50.8}, "agreement": "The 5 values agree on its sign. They span 1 kJ/mol, or 3% of ωB97M-V's.", "its_parts_kJ_per_mol": {"ωB97M-V electronic energy": 56.8, "spin–orbit shift": 0.0, "PBE0-D3(BJ) zero-point energy": -6.4, "heating to 298 K": 0.3}, "PBE0-D3(BJ)_entropy_at_298_K_J_per_mol_K": 117, "ωB97M-V_Gibbs_energy_at_1_bar_kJ_per_mol": {"298 K": 16, "500 K": -9, "700 K": -34}, "D3(BJ)_dispersion's_part_of_PBE0's_value_kJ_per_mol": 8.8}, "the_broken_bond_in_PBE0-D3(BJ)": {"ligand": "NH3", "distances_Å": {"Co–N": 2.185}, "bond_order": 0.24, "relaxed_force_constant_N_per_m": 58, "ligand's_intrinsic_charge_e": 0.11, "ligand's_Bader_charge_e": 0.07, "electronic_energy_to_part_the_unrelaxed_fragments_kJ_per_mol": 65, "their_relaxation_afterwards_kJ_per_mol": {"the rest": -9, "the ligand": 0}}, "ceilings_on_the_rate": {"method": "A rough ceiling, as no path was searched: the equilibrium constant, times the rate at which the two products would rejoin if every collision of hard spheres 5 Å across did so, and at most kT/h. A barrier to rejoining, a change of spin or the need to line up makes the real rate lower, perhaps by powers of ten. It's the forward rate alone, in the high-pressure limit, so a small molecule at a reactor's pressure can be far slower, and a surface far faster. The rates aren't checked against measurements, and an error of 10 kJ/mol changes one 8-fold at 300 °C. The methods share their entropies, whose error can be tenfold too, and isn't in the spread.", "200 °C": {"log10_of_the_rate_per_s": {"ωB97M-V": 10.7, "PBE0-D3(BJ)": 10.8, "r²SCAN-D4": 10.7, "ωB97M(2)": 10.8, "CCSD(T)": 10.7}, "spread_across_methods_in_powers_of_ten": 0.1, "in_ωB97M-V": {"set_by": "the products' parting", "ΔH_kJ_per_mol": 48, "log10_of_the_prefactor_of_exp(−ΔH/RT)_per_s": 16.0}}, "300 °C": {"log10_of_the_rate_per_s": {"ωB97M-V": 11.6, "PBE0-D3(BJ)": 11.7, "r²SCAN-D4": 11.7, "ωB97M(2)": 11.7, "CCSD(T)": 11.6}, "spread_across_methods_in_powers_of_ten": 0.1, "in_ωB97M-V": {"set_by": "the products' parting", "ΔH_kJ_per_mol": 47, "log10_of_the_prefactor_of_exp(−ΔH/RT)_per_s": 15.9}}, "400 °C": {"log10_of_the_rate_per_s": {"ωB97M-V": 12.3, "PBE0-D3(BJ)": 12.4, "r²SCAN-D4": 12.3, "ωB97M(2)": 12.4, "CCSD(T)": 12.3}, "spread_across_methods_in_powers_of_ten": 0.1, "in_ωB97M-V": {"set_by": "the products' parting", "ΔH_kJ_per_mol": 45, "log10_of_the_prefactor_of_exp(−ΔH/RT)_per_s": 15.8}}}, "species": [{"species": "CoCp(CO)(NH3)", "name": "ammine(carbonyl)(cyclopentadienyl)cobalt", "formula": "C6H8CoNO", "spin": "triplet", "⟨S²⟩_in_ωB97M-V": 2.053, "spins_tried": ["singlet", "triplet"], "electronic_energies_of_other_low_spins_over_this_one_kJ_per_mol": {"singlet": {"ωB97M-V": 9.4, "PBE0-D3(BJ)": 12.7, "r²SCAN-D4": -16.7, "ωB97M(2)": -115.8}}, "starts_relaxed": {"by the learned potential": 50, "by DFT, until clearly higher": 5}, "in_PBE0-D3(BJ)": {"bonds_to_the_centre": [{"ligand": "Cp", "count": 1, "binds": "by 5 of its 5 possible donor atoms", "distances_Å": {"Co–C": [2.193, 2.194, 2.225, 2.26, 2.263]}, "sum_of_those_bonds'_orders": 0.73, "ligand's_intrinsic_charge_e": -0.7}, {"ligand": "CO", "count": 1, "distances_Å": {"Co–C": 1.784}, "bond_order": 0.97, "relaxed_force_constant_N_per_m": 267, "ligand's_intrinsic_charge_e": -0.25}, {"ligand": "NH3", "count": 1, "distances_Å": {"Co–N": 2.185}, "bond_order": 0.24, "relaxed_force_constant_N_per_m": 58, "ligand's_intrinsic_charge_e": 0.11}], "angles_degrees": {"C–Co–Cp": [129], "C–Co–N": [103], "Cp–Co–N": [126]}, "centre's_charge_e": {"intrinsic": 0.85, "Bader": 0.78}, "centre's_intrinsic_spin_population": 1.92, "dipole_moment_D": 4.83, "highest_filled_level_eV": -4.84, "orbital_gap_eV": 3.96, "zero_point_energy_kJ_per_mol": 338.5, "entropy_at_298_K_J_per_mol_K": 441, "strongest_harmonic_infrared_bands_[cm⁻¹,km/mol]": [[788, 77], [793, 60], [1152, 155], [2075, 1075], [3624, 47]], "atoms_Å": "Co 0.000 0.000 0.000; C -1.425 -0.799 1.462; C -1.409 -1.723 0.392; C -0.099 -2.244 0.281; C 0.689 -1.665 1.305; C -0.129 -0.782 2.046; H -2.286 -0.247 1.809; H -2.242 -1.958 -0.252; H 0.238 -2.964 -0.448; H 1.730 -1.883 1.496; H 0.165 -0.215 2.917; C -0.376 0.278 -1.722; O -0.699 0.311 -2.821; N 1.612 1.423 0.390; H 1.321 2.391 0.310; H 2.008 1.295 1.312; H 2.350 1.278 -0.287"}}, {"species": "CoCp(CO)", "name": "carbonyl(cyclopentadienyl)cobalt", "formula": "C6H5CoO", "spin": "triplet", "⟨S²⟩_in_ωB97M-V": 2.032, "spins_tried": ["singlet", "triplet"], "electronic_energies_of_other_low_spins_over_this_one_kJ_per_mol": {"broken-symmetry singlet (a mixture of spins, with ⟨S²⟩ = 0.99 in ωB97M-V)": {"ωB97M-V": 54.7, "PBE0-D3(BJ)": 51.3, "r²SCAN-D4": 46.6, "ωB97M(2)": 26.5}}, "starts_relaxed": {"by the learned potential": 46, "by DFT, until clearly higher": 2}, "in_PBE0-D3(BJ)": {"bonds_to_the_centre": [{"ligand": "Cp", "count": 1, "binds": "by 5 of its 5 possible donor atoms", "distances_Å": {"Co–C": [2.099, 2.143, 2.143, 2.21, 2.21]}, "sum_of_those_bonds'_orders": 0.86, "ligand's_intrinsic_charge_e": -0.66}, {"ligand": "CO", "count": 1, "distances_Å": {"Co–C": 1.77}, "bond_order": 0.97, "relaxed_force_constant_N_per_m": 302, "ligand's_intrinsic_charge_e": -0.18}], "angles_degrees": {"C–Co–Cp": [139]}, "centre's_charge_e": {"intrinsic": 0.84, "Bader": 0.7}, "centre's_intrinsic_spin_population": 1.93, "dipole_moment_D": 1.11, "highest_filled_level_eV": -6.14, "orbital_gap_eV": 4.41, "zero_point_energy_kJ_per_mol": 241.5, "entropy_at_298_K_J_per_mol_K": 366, "strongest_harmonic_infrared_bands_[cm⁻¹,km/mol]": [[529, 24], [806, 78], [815, 26], [1028, 41], [2118, 1135]], "atoms_Å": "Co 0.000 0.000 0.000; C -2.056 0.420 0.051; C -1.774 -0.519 1.085; C -1.314 -1.710 0.483; C -1.310 -1.521 -0.924; C -1.768 -0.213 -1.192; H -2.470 1.408 0.183; H -1.896 -0.351 2.144; H -1.008 -2.604 1.003; H -1.001 -2.246 -1.661; H -1.885 0.229 -2.170; C 1.683 -0.542 -0.069; O 2.734 -0.984 -0.126"}}, {"species": "NH3", "name": "ammonia", "formula": "H3N", "smiles": "N", "spin": "singlet"}], "notes_on_the_results": {"doubts": ["The methods disagree on the spin of CoCp(CO)(NH3): the singlet is lower in r²SCAN-D4 and ωB97M(2). Every value is for the triplet.", "CCSD(T) is unsure for CoCp(CO), whose T1 diagnostic is 0.040."]}, "run_times": ["search over shapes, conformers and spins, with the learned potential OrbMol-v2, 3 runs (4 to 17 atoms): 11 to 228 s each on 4 vCPUs (AMD EPYC).", "PBE0-D3(BJ) relaxations and vibrations, in the DFT code, 2 runs (13 to 17 atoms): 352 to 2,097 s each on 8 vCPUs (AMD EPYC).", "single points in four functionals, with PBE0's charges and bond orders, in the DFT code, 4 runs (13 to 17 atoms): 175 to 584 s each on 8 vCPUs (AMD EPYC).", "PBE0-D3(BJ) relaxations and vibrations, in the DFT code (4 atoms): 7 s on 4 vCPUs (AMD EPYC).", "single points in four functionals, with PBE0's charges and bond orders, in the DFT code (4 atoms): 15 s on 4 vCPUs (AMD EPYC).", "CCSD(T) in a triple-zeta basis, and MP2 in a quadruple-zeta one, in the DFT code (17 atoms): 132 s on one H100.", "CCSD(T) in a triple-zeta basis, and MP2 in a quadruple-zeta one, in the DFT code, in which at least one calculation stopped for want of memory (13 atoms): 316 s on 16 vCPUs (AMD EPYC).", "CCSD(T) in a triple-zeta basis, and MP2 in a quadruple-zeta one, in the DFT code (13 atoms): 749 s on 32 vCPUs (AMD EPYC).", "CCSD(T) in a triple-zeta basis, and MP2 in a quadruple-zeta one, in the DFT code (4 atoms): 3 s on 4 vCPUs (AMD EPYC).", "PBE0-D3(BJ) single points of the two unrelaxed fragments, in the DFT code (13 atoms): 18 s on 4 vCPUs (AMD EPYC)."]}